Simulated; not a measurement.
{"formula": "ZnBeSe2", "space_group": "Pmc2_1", "property": "piezoelectric response", "method": {"name": "r²SCAN, from the Berry phases and stresses of strained cells, the Born charges and the vibrations at Γ, at 0 K", "program": "dft", "known_error": "In our tests of r²SCAN on three crystals like wurtzite, d₃₃ was 2 to 20% from the measured one, and a soft crystal's coefficients, or those whose electrons' and atoms' parts largely cancel, can be much further off."}, "notes": ["The coefficients are the independent ones of one domain, in Voigt's notation, with x along a and y in the plane of a and b. e is for a held strain, and d for a free crystal. Both change sign in the inverted crystal.", "The remaining notes are on the crystal's structure and ground state.", "The gap in r²SCAN is typically 20 to 30% too narrow, by our tests."], "caution": "Some of these results are doubtful; see the notes after them.", "values": {"largest_longitudinal_e_C_per_m2": 0.12, "largest_longitudinal_d_pC_per_N": 0.9, "largest_shear_d_pC_per_N": 0.9, "size_of_hydrostatic_d_pC_per_N": 0.5, "largest_longitudinal_g_mV_m_per_N": 11.2, "largest_thickness_coupling_k2_percent": 0.1, "largest_shear_thickness_coupling_k2_percent": 0.0, "largest_clamped_film_e31f_C_per_m2": 0.06, "largest_harvesting_figure_GPa": 0.04, "e_C_per_m2": {"e15": 0.02, "e24": 0.01, "e31": 0.0, "e32": 0.0, "e33": -0.12}, "d_pC_per_N": {"d15": 0.6, "d24": 0.2, "d31": 0.1, "d32": 0.2, "d33": -0.9}, "elastic_constants_GPa": {"C11": 125, "C12": 48.1, "C13": 33.6, "C22": 131, "C23": 36.4, "C33": 154, "C44": 34.4, "C55": 33.5, "C66": 38.2}}, "structure": {"cell": {"a": 3.802, "b": 6.64, "c": 6.288}, "sites": [["Zn", "2a", 0, 0.171, 0], ["Be", "2b", 0.5, 0.3395, 0.4964], ["Se", "2a", 0, 0.1822, 0.3883], ["Se", "2b", 0.5, 0.3525, 0.8543]], "relaxed_in": "r²SCAN", "starting_structure": "a calculated one from the Alexandria database"}, "ground_state": {"method": "r²SCAN", "program": "dft", "energy_above_hull_meV_per_atom": 23, "magnetic_order": "none"}, "notes_on_the_results": {"notes": ["The longitudinal e is largest in size along c, at −0.12 C/m². Of that, −0.76 comes from the electrons with the atoms held, and +0.64 from the atoms' shifts.", "A plate's most nearly longitudinal thickness vibration has a coupling k² of up to 0.1%, with the plate's normal along c. Along it, the static permittivity with the cell held is 8.8, and the stiffness against stretching is 154 GPa. A shear thickness vibration's k² is under 0.1% in any cut.", "In a film that its substrate holds in the plane, the transverse coefficient e₃₁,f, which is the charge on its faces for a stretch in the plane, is up to 0.06 C/m² in size, with the film's normal along (x, y, z) = (0.89, 0.00, 0.46). With that normal, e₃₁,f is −0.06 C/m² for a stretch along (x, y, z) = (−0.46, 0.00, 0.89), against 0.00 for one across that. Of the −0.06, −0.65 comes from the electrons with the atoms held, and +0.59 from the atoms' shifts. The harvesting figure e₃₁,f²/ε is under 0.1 GPa.", "In size, the largest longitudinal d is 0.9 pC/N, along c. The largest voltage coefficient g of a plate with electrodes on its faces, which is d over the free crystal's permittivity, both along its normal, is 11.2 mV m/N, along c. The largest shear coefficient of any cut is 0.9 pC/N in size, with the field along (x, y, z) = (0.52, 0.00, 0.85), and the shear in a plane that contains the field. The hydrostatic coefficient, which is the polarisation that an equal pressure on all sides gives, is 0.5 pC/N in size. For a field along the polar axis, in whichever sense gives the larger result, the least of the three principal strain coefficients is −0.2 pC/N. That is no further from zero than its error of 0.8 pC/N, so its sign isn't settled.", "The electrons' and the atoms' parts largely cancel, so e and the figures that follow from it are rough."]}, "run_times": {"this_property": ["r²SCAN DFPT Γ-point phonons, permittivity and Born charges with their ground state (8 atoms, 90 k-points, further k-points of its own for the field's response): 38 s on 16 vCPUs (Intel Xeon).", "r²SCAN single point with Berry-phase polarisation, 7 runs (8 atoms, 112 k-points): 8 to 35 s each on 4 vCPUs, summing to 2.3 min.", "Together these used 19 vCPU-minutes."]}}